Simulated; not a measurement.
{"formula": "RhIrAl4", "space_group": "C2/m", "property": "optical response and colour of a metal", "method": {"name": "r²SCAN", "program": "dft", "known_error": "In our tests on 21 metals, its reflectance near 633 nm missed the measured one by 4 percentage points in the median, but by 19 to 28 in copper, TiN and AuAl₂, and in an earlier test by 38 in VN."}, "notes": ["The spectrum is that of independent particles, without local fields or spin–orbit coupling. The free electrons' damping isn't calculated, but taken as 0.1 eV. The transitions between bands are smeared by 0.1 eV, and their lifetimes, which would smooth peaks and dips, are left out.", "A reflectance is a flat surface's at normal incidence, and the colour is that of its mirror reflection in daylight. They and ε are means over polarisations. The film is free-standing and has that mean ε, and the sunlight is AM1.5G. The sphere is far smaller than the wavelength, and a value for a range is a mean over photon energy.", "The lowest plasmon is taken as the first energy at which ε₁ rises through zero with an ε₂ under 2, or under 5 if that zero is sharp. The strongest peak of energy loss can lie far higher. Over 8 eV ε₁ often grazes zero, so the plasmon can be many eV wide, and another zero could have counted. Its energy hasn't been tested against measurement."], "values": {"unscreened_plasma_energy_of_free_electrons_eV": 4.63, "least_unscreened_plasma_energy_over_polarisations_eV": 2.86, "polarisation_of_plasmon_and_onset": "in the direction in which the crystal conducts best", "lowest_plasmon_eV": 19.74, "interband_onset_eV": null, "reflectance_percent": {"450 nm": 45, "550 nm": 44, "633 nm": 43, "650 nm": 42}, "permittivity_at_633_nm": {"ε1": 15, "ε2": 12}, "interband_ε2": {"0.5 eV": 1.4, "0.75 eV": 0.89, "1 eV": 1.9, "1.25 eV": 3.1, "1.5 eV": 6.2, "2 eV": 12, "3 eV": 19, "5 eV": 14}, "colour_CIELAB": {"L*": 72, "a*": 0, "b*": -1, "C*": 1}, "sunlight_absorbed_by_an_opaque_piece_percent": 55, "daylight_through_a_10_nm_film_percent": 29, "width_of_hyperbolic_range_eV": 0.42, "absorption_of_a_small_sphere_in_water_um2_per_um3": {"400 to 700 nm": 7.6, "700 to 1350 nm": 4.5}, "mean_interband_ε2_from_800_to_2500_nm": 2.5}, "structure": {"cell": {"a": 8.582, "b": 3.559, "c": 5.835, "beta": 109.85}, "sites": [["Rh", "2a", 0, 0, 0], ["Ir", "2c", 0, 0, 0.5], ["Al", "4i", 0.3379, 0, 0.6696], ["Al", "4i", 0.3396, 0, 0.169]], "relaxed_in": "r²SCAN", "starting_structure": "a calculated one from the Alexandria database"}, "ground_state": {"method": "r²SCAN", "program": "dft", "energy_above_hull_meV_per_atom": 63, "magnetic_order": "none"}, "notes_on_the_results": {"notes": ["The free electrons' plasma energy is 4.63 eV (6.5 along b, 3.6 nearly perpendicular to the bc plane and 2.9 at 3° from c). The plasmon is given for light polarised in the direction in which the crystal conducts best. That polarisation's ε₁ first rises through zero at 1.32 eV, but with an ε₂ of 6.2 that is too damped to count as a plasmon. The lowest zero that is sharp, or has little loss, is the plasmon at 19.74 eV.", "Up to 8 eV, the mean ε₂ of the transitions between bands has local peaks of 20 at 3.3 eV and 14 at 5.4 eV. For light polarised in the direction in which the crystal conducts best, the ε₂ of the transitions between bands is already over 1 at 0.3 eV, the lowest energy that is looked at, so no onset is given. But it falls under 1 higher up. Counting only energies below 5 eV, it stays there longest from 0.52 eV, and that stretch ends at 0.89 eV. A clear window, in which it stays under 1 just above the plasmon, is looked for only where the plasmon lies under 5 eV.", "At 633 nm, depending on the polarisation, the reflectance runs from 39 to 47%, a contrast of 8 points.", "Between 0.5 and 5 eV, a small sphere of it in water absorbs with its most prominent peak at 0.70 eV, where its cross-section for each volume is 11 μm² per μm³ and ε is −2.3 + 3.0i for the polarisation that absorbs most. By 5 eV that cross-section has risen further, to 33. The sphere's plasmon needs ε₁ near −3.5 and a small ε₂.", "From 0.80 eV to 1.22 eV the crystal is hyperbolic: ε₁ is negative for one polarisation and positive for another, and in both larger in size than ε₂. The loss matters least at 0.99 eV, where ε is −23 + 5.8i along b and 7.9 + 2.1i at 20° from c. Its lower end is set by the positive ε₁, and just beyond it ε is 1.9 + 2.3i along c. Its upper end is set by the negative ε₁, and just beyond it ε is −5.0 + 5.4i along b."]}, "run_times": {"this_property": ["r²SCAN single point with independent-particle optics (6 atoms, 784 k-points, 392-point k-mesh for the optics, 61 bands, k·p interpolation between the k-points): 38 s on 4 vCPUs (AMD EPYC)."]}}